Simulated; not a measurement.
{"formula": "ThSn2O6", "space_group": "C2/m", "property": "band gap", "method": {"name": "HSE06, without phonons or spin–orbit coupling, but for the values that name the coupling", "program": "dft", "known_error": "In our tests on crystals other than halides to which it gave 4 to 6 eV, HSE06 missed 14 measured band gaps by 0.4 eV on average, nearly always too narrow, and 28 edges of absorption by as much, either way."}, "notes": ["HSE06's band edges were sought on its k-mesh, at points where the ground state's bands lie at or near their edges, and where its own levels pointed to a narrower gap. So a place that symmetry doesn't fix is usually taken from those bands, and is only rough.", "The change that spin–orbit coupling makes to the gap is from HSE06 made self-consistent with it.", "Coordinates of k are in the reciprocal axes of the conventional cell."], "structure": {"cell": {"a": 10.479, "b": 3.957, "c": 7.272, "beta": 120.22}, "sites": [["Th", "2a", 0, 0, 0], ["Sn", "4i", 0.174, 0, 0.602], ["O", "4i", 0.0195, 0, 0.6921], ["O", "4i", 0.2744, 0, 0.4039], ["O", "4i", 0.3541, 0, 0.894]], "relaxed_in": "r²SCAN", "starting_structure": "a calculated one from the Open Quantum Materials Database"}, "values": {"band_gap_eV": 4.56, "gap_type": "indirect", "valence_top_at": "near k = (0.01, 0.15, −0.46)", "conduction_bottom_at": "Γ", "least_direct_gap_eV": 4.6, "least_direct_gap_at": "Γ", "band_gap_with_spin_orbit_eV": 4.39, "gap_type_with_spin_orbit": "direct, or nearly so", "least_direct_gap_with_spin_orbit_eV": 4.39}, "ground_state": {"method": "r²SCAN", "program": "dft", "energy_above_hull_meV_per_atom": 80, "band_gap_eV": 3.54, "band_gap_with_spin_orbit_eV": 3.4, "magnetic_order": "none"}, "run_times": {"this_property": ["HSE06 single point with band energies, 2 runs (9 atoms): 10 s (30 k-points, bands at 1 k-point) and 14 s (45 k-points, bands at 7 k-points) on 16 vCPUs (Intel Xeon).", "HSE06+SOC single point with band energies (9 atoms, 30 k-points, bands at 1 k-point): 60 s on 16 vCPUs (Intel Xeon).", "Together these used 22 vCPU-minutes."]}}